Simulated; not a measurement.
{"formula": "K2SO4", "space_group": "Pnma", "property": "Bader charges", "method": {"name": "r²SCAN, with Bader's analysis of the density", "program": "our DFT code", "known_error": "In our tests on over 100 crystals, our DFT code's and VASP's mean charges of an element differed by 0.01 e in the median, and by about 0.3 e at most, in perchlorates, where our DFT code's match a calculation with all the electrons."}, "notes": ["A Bader charge is not an oxidation state: in a salt it's usually smaller, and in an alloy it also counts how the atoms share the space.", "Our own script averages the atoms' charges, and gives any maximum of the density on a bond between two like atoms of a non-metal or metalloid to those atoms.", "The remaining notes are on the crystal's structure and ground state.", "The gap in r²SCAN is typically 20 to 30% too narrow, by our tests."], "caution": "The crystal's structure or ground state is in some doubt; see the notes after the results.", "values": {"mean_charges_e": {"K": 0.89, "S": 4.05, "O": -1.45}, "mean_basin_volumes_Å3": {"K": 18.8, "S": 3.5, "O": 16.6}}, "structure": {"cell": {"a": 7.459, "b": 5.74, "c": 10.038}, "sites": [["K", "4c", 0.0115, 0.25, 0.2013], ["K", "4c", 0.3295, 0.25, 0.9105], ["S", "4c", 0.2672, 0.25, 0.58], ["O", "4c", 0.2013, 0.25, 0.4399], ["O", "4c", 0.4652, 0.25, 0.5834], ["O", "8d", 0.1976, 0.0388, 0.6482]], "relaxed_in": "r²SCAN", "starting_structure": "a measured one from the Crystallography Open Database"}, "ground_state": {"method": "r²SCAN", "program": "our DFT code", "energy_above_hull_meV_per_atom": 0, "magnetic_order": "none"}, "notes_on_the_results": {"notes": ["The remaining notes are on the crystal's structure and ground state.", "Learned potentials relaxed some other structures of this formula and put them higher, and DFT didn't calculate them, so one may still be lower."]}, "run_times": {"this_property": ["Our DFT code, r²SCAN single point with Bader charges (28 atoms, 90 k-points): 15 s on 16 vCPUs (AMD EPYC)."]}}